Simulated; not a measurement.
{"formula": "PbFeNpO6", "space_group": "P-31c", "property": "electric field gradients and quadrupole couplings", "method": {"name": "r²SCAN+U (U = 2.5 eV on Fe and 1 eV on Np)", "program": "dft", "known_error": "In our tests on 74 crystals, none a known magnet or with a U, 83 quadrupole couplings lay typically 10% from the measured ones, but small ones can be far off, and in four salts with nearly degenerate d orbitals Fe's Mössbauer splittings were mostly 1.6 to 3 times too large."}, "notes": ["The gradients are for atoms at rest. Vzz is the tensor's principal value of largest size. A coupling is the size of eQVzz/h, for the isotope's tabulated quadrupole moment Q (Stone, IAEA, INDC(NDS)-0833, 2021).", "Spin–orbit coupling is left out, which can move the gradients at and beside Pb and Np. In our tests it moved some heavy elements' by next to nothing, and Bi's in Bi₂Se₃ by over half.", "We haven't compared a gradient at Pb with measurement, so the known error doesn't cover it.", "The gradients are those of the magnetic state, whose order, uneven filling of the orbitals or slight distortion can give a site a gradient or an asymmetry that the structure's symmetry forbids. Where it makes a site's atoms differ, the largest is given. An NQR line leaves out the hyperfine field of that order, which would split it.", "The remaining notes are on the crystal's structure and ground state.", "In our tests on oxides, the gap in r²SCAN with a U missed measured ones by 0.5 eV on average, and was about as often too wide as too narrow.", "With spin–orbit coupling a gap in r²SCAN+U is usually too narrow, so it needn't be nearer the real one than the gap without.", "r²SCAN+U can choose the wrong magnetic order, or give one to a crystal that really has none."], "caution": "The crystal's structure or ground state is in some doubt; see the notes after the results.", "values": {"sites": {"Pb": {"Vzz_1e21_V_per_m2": -6.74, "asymmetry": 0.01}, "Fe": {"Vzz_1e21_V_per_m2": 1.4, "asymmetry": 0.02}, "Np": {"Vzz_1e21_V_per_m2": null}, "O": {"Vzz_1e21_V_per_m2": -3.51, "asymmetry": 0.43, "Vzz_axis": "at 89° to its shortest bond (to Np)", "isotope": "17O", "quadrupole_coupling_size_MHz": 2.17, "highest_NQR_line_MHz": 0.63}}}, "structure": {"cell": {"a": 5.389, "c": 10.619}, "sites": [["Pb", "2b", 0, 0, 0], ["Fe", "2c", "1/3", "2/3", 0.25], ["Np", "2d", "2/3", "1/3", 0.25], ["O", "12i", 0.002, 0.3727, 0.6471]], "relaxed_in": "r²SCAN+U (U = 2.5 eV on Fe and 1 eV on Np)", "starting_structure": "a calculated one from the Alexandria database"}, "ground_state": {"method": "r²SCAN+U", "program": "dft", "energy_above_hull_meV_per_atom": 126, "magnetic_order": "antiferromagnetic"}, "notes_on_the_results": {"notes": ["In 10²¹ V/m², Vzz comes out as +20.2 (asymmetry 0.02) at Np. That isn't given as a value, since the f shell may be partly filled, and this calculation can't be relied on for which of its orbitals are filled.", "By Löwdin's projections, O's p orbital along the axis of Vzz holds 1.67 electrons, and the two across it 1.57 each on average. These counts move charge from anions to cations, so they compare only between sites with like neighbours, and to about 0.03 electron. In our tests an imbalance of under 0.2 electron followed the gradient poorly.", "The remaining notes are on the crystal's structure and ground state.", "The ground state's band edges weren't searched for again with spin–orbit coupling, so its gap with that may be too wide."]}, "run_times": {"this_property": ["r²SCAN+U single point with electric field gradients (36 atoms, 96 k-points, spin-polarised): 65 s on 16 vCPUs (Intel Xeon).", "r²SCAN+U single point (36 atoms, 96 k-points, spin-polarised): 2.0 min on 16 vCPUs (Intel Xeon).", "Together these used 50 vCPU-minutes."]}}